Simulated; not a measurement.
{"film": "amorphous In₂O₃", "defect": "a doubly ionised oxygen vacancy", "series": "Oxygen vacancies in whole cells of amorphous In–Ga–Zn oxides, from film to film", "method": "Plane-wave PAW DFT in our DFT code, at the one k-point (¼, ¼, ¼) and at the film's own fixed lattice. r²SCAN found the structures, with the middle of a smooth cutoff at 330 eV in the searches and then at 540 eV. HSE06, DD-PBE0 and HISS are single points at those structures, at 510 eV. DD-PBE0 has 1/ε∞ = 0.243 of exact exchange, by the film's calculated ε∞, and HISS is a double range-separated hybrid. An even number of electrons was relaxed without spin, and then tested for a lower magnetic state in r²SCAN, but not in the hybrids. \"HSE06, relaxed\" has each structure converged again in HSE06. The search alone was at the k-point (½, ½, ½). A site is named by the metals about its O in the perfect film. A vacancy's site is the O's place that is left over when all O are matched to those by the least movement. The vacancy was relaxed at every O, and again with each near O halfway into it. Further starts came from a learned potential, which relaxed nine hard shakes at every O, and annealed the 16 lowest sites for 16 ps at up to 900 K. The neutral vacancy was relaxed at every O and about the lowest ionised forms, with metals drawn together, but had no anneal of its own, which may raise the level. A neutral form counts only if it keeps its electrons, though one that gives them to the conduction band may lie lower. A minimum or a hop wasn't kept if its atoms that move over 0.5 Å (16 or more, for a neutral form) form a chain across the cell, and so join their own images. A glass can relax for good when it's disturbed. So at low or limiting minima the defect was undone and the film relaxed, and any gain of over 0.05 eV was added back there, and at each minimum that is nearer to that film than to the first. That test can miss a gain, so a low site may still owe some of its depth to one. It can also find a gain that a form hadn't taken, which puts that form too high. A vacancy's O was put back in its own place and in other holes, 24 of them for the lowest sites. A minimum's chain across the cell was counted from the first film. But once the search had ended, up to two refused minima of charge +2 were tested further, if they lay over 0.05 eV under the lowest and had no chain as counted from a film that had relaxed for good. Each was kept if it stayed that low after more tests for a gain, and also after allowing for its change against plain vacancies in a cell four times as large. A gain that those tests found was also added back at any kept minimum that is nearer to its film than to every earlier one. The table's energies are r²SCAN single points at 540 eV on the search's structures. An O's lowest minimum may also be one that the search for hops came upon, and the low sites were searched hardest. The cell's lowest were relaxed again at 540 eV. A linear fit of ours, of the hybrids' energies to interatomic distances, then picked any further minima of charge +2 that a hybrid might put under the lowest, and up to three of those were converged too. One was passed over if it lay in another relaxed film, or if its own or a neighbour's undoing showed a gain in r²SCAN, or by that fit one of over half its depth in a hybrid. No value is the fit's. A formation energy has the Fermi level at the same method's conduction edge, with the atoms at rest, counts O from ½O₂ and H from ½H₂, and has Kumagai and Oba's correction for a charge's images, as the mean over the cell's converged structures at that charge. The level is the Fermi level at which the lowest forms that were found at the two charges tie, wherever they lie in the cell. It's counted from that edge, so one in the gap is negative. Lengths, charges and harmonic wavenumbers are r²SCAN's. In, Ga and Zn count as bonded to O within 2.65, 2.35 and 2.5 Å, and to H within 2.45, 2.2 and 2.25. A bond to O is broken or made if it passes that by 0.15 Å on both sides.", "film's_making": "The film is modelled by 7 cubic, periodic and stoichiometric cells of 180 atoms, with no surface and no hydrogen of their own. A learned potential cooled each from a melt, at 30 K/ps from 1,900 to 700 K, at no pressure. Most compositions were cooled more slowly, but those like this one then tend to crystallise. 5 more of this film's cells were dropped for beginning to crystallise. r²SCAN relaxed the cells to zero pressure, though a cube keeps a shear stress of about 1 GPa, and aged them: it put a vacancy (neutral, and +2) or a proton at each O, or a hydride beside each metal atom, relaxed, undid that and relaxed again, and kept any form that was over 0.04 eV lower with no O–O or metal–metal bond. A wider search can still find lower ones. A sputtered or ALD film isn't made so, and its structure may differ.", "known_errors": "In six cells of different compositions, r²SCAN's search for the ionised vacancy went on with more starts at every O, about 65% more hops and a longer anneal at 1,000 K, which lowered the lowest site in two, by 0.05 and 0.15 eV (2 and 10% of the long-range barrier). None of those cells was of lowered density. A minimum that is nearer to several relaxed films than to the first takes the greatest of their gains, which may be too much. At the search's own sites every method takes r²SCAN's gain, which the lowest has in about a third of the cells. Some of a site's depth in a hybrid may be a gain of the film's that r²SCAN lacks. The remaining tests were of defects at single sites in such films. Forms in five compositions were relaxed again in cells eight times as large, in r²SCAN at the lower cutoff and with no new search. Some bare vacancies then gave their electrons to the band, and fell by 0.4 to 1.5 eV (30% of r²SCAN's gap or more), so the small cell can hold forms that a film wouldn't. They were all three neutral ones whose filled level lay within 0.3 eV of the conduction edge, three of 13 from there to 0.7, and seven of nine at +1 within 0.6, but none of 13 deeper forms. With electrons kept at the defect, 39 levels moved by 0.05 eV (root mean square; 4% of that gap), and 81 formation energies by 0.06, but 20 others, in which more than five atoms move over 0.5 Å, by 0.18 (15%). At the same structures, 16 r²SCAN levels differed in VASP by 0.04 eV, and 40 formation energies by 0.07 (root mean squares; 3 and 5% of the gap). From each method's conduction edge, 29 levels lay on average 0.57 eV higher in r²SCAN than in the RPA with G₀W₀'s edge, and 0.40 higher in HSE06 (19 and 14% of G₀W₀'s gap). DD-PBE0's and HISS's differed from the RPA's by 2 and 5% of it (root mean squares), though their gaps are 17% wider.", "lab_check": "We found no measured thermodynamic level or formation energy of this defect in an amorphous film, so those and their trends with composition are unchecked. In crystalline ZnO, each method makes the vacancy deep, with no stable +1 charge, as is observed. Its filled level's depth there was 32% (1.0 eV) less than its absorption peak's energy in HSE06, which misses our bar of 0.8 eV, and 9 to 11% less in DD-PBE0 and HISS. With no bar set, 53 neutral vacancies' filled levels in amorphous InGaZnO₄ were compared with the mean optical depths of states in two sorts of transistor, which were put down to vacancies only by comparison with DFT. On average HSE06's were 17 and 31% too shallow, DD-PBE0's 36 and 13% too deep, and HISS's within 15%. HSE06's gap of amorphous InGaZnO₄ is 21% under measured ones, and DD-PBE0's and HISS's are 8 to 9% over.", "cell": {"name": "cell 6", "atoms": "In72 O108", "side_Å": 13.45, "film's_density_g/cm³": 6.77, "defects_per_cm³": "4e+20"}, "table_in_r²SCAN": {"columns": "the O that was taken out and its metals; after a plain relaxation, the O whose place is vacant, the furthest move of an atom in Å and the energy; and the energy of the lowest minimum that was found with the first O's place vacant. Energies are in eV, over the table's lowest.", "rows": ["72 In4 72 0.6 0.60 0.29", "73 In4 73 0.9 1.24 1.24", "74 In4 74 0.8 2.33 2.33", "75 In4 75 0.8 2.53 2.38", "76 In3 76 1.2 1.18 1.18", "77 In4 77 1.2 1.91 1.91", "78 In4 78 0.8 1.90 1.90", "79 In3 79 0.7 0.76 0.74", "80 In4 80 0.5 2.18 2.18", "81 In3 81 0.6 2.68 2.38", "82 In4 146 2.2 0.44 none", "83 In3 83 1.0 2.34 2.34", "84 In3 84 0.9 0.74 0.68", "85 In4 85 0.8 1.29 1.29", "86 In4 86 0.9 1.89 1.84", "87 In3 87 1.2 0.88 0.34", "88 In4 88 1.2 1.86 1.48", "89 In3 89 0.3 0.52 0.39", "90 In4 90 0.5 2.01 2.01", "91 In4 91 0.8 2.24 2.24", "92 In3 92 0.9 1.23 1.19", "93 In4 93 0.8 1.44 1.44", "94 In4 94 0.5 1.51 1.51", "95 In3 95 0.7 0.98 0.19", "96 In4 96 0.7 0.50 0.45", "97 In4 176 2.2 0.95 none", "98 In4 98 0.5 2.08 2.08", "99 In4 99 0.9 1.69 1.63", "100 In3 100 1.0 0.81 0.78", "101 In4 101 1.0 0.77 0.77", "102 In3 102 0.6 1.45 1.45", "103 In4 132 2.2 0.52 none", "104 In3 104 1.1 0.27 0.00", "105 In4 105 0.7 1.90 1.90", "106 In4 106 0.9 1.03 0.80", "107 In4 107 0.6 1.04 1.04", "108 In4 132 2.2 0.28 0.29", "109 In3 109 1.3 1.65 1.65", "110 In3 110 0.6 0.74 0.74", "111 In3 129 3.1 1.12 none", "112 In4 112 0.5 0.80 0.80", "113 In4 113 1.3 1.74 1.74", "114 In4 125 1.5 0.88 0.86", "115 In3 115 0.6 1.95 1.95", "116 In4 116 0.8 1.27 1.27", "117 In3 117 0.6 1.66 1.55", "118 In4 118 0.7 1.51 1.51", "119 In4 119 0.6 1.56 1.56", "120 In4 120 1.2 1.67 1.39", "121 In4 121 1.0 1.27 1.27", "122 In3 122 1.5 0.22 0.22", "123 In3 123 0.6 1.29 1.29", "124 In4 124 0.6 1.55 1.55", "125 In4 125 1.5 0.88 0.88", "126 In5 126 0.5 1.27 0.30", "127 In3 127 1.0 0.95 0.95", "128 In4 128 0.8 0.68 0.48", "129 In4 129 0.9 1.12 1.12", "130 In4 122 2.3 0.57 none", "131 In3 131 0.6 1.42 1.05", "132 In4 132 1.3 0.41 0.15", "133 In4 133 0.9 0.94 0.79", "134 In4 134 0.6 0.35 0.35", "135 In4 135 0.7 2.10 1.89", "136 In4 136 1.3 1.61 1.17", "137 In4 137 1.0 0.78 0.52", "138 In4 166 1.7 0.86 2.59", "139 In4 100 2.9 0.81 1.96", "140 In4 140 0.6 1.13 1.13", "141 In4 141 0.8 1.94 1.94", "142 In4 142 1.1 2.44 2.44", "143 In4 143 1.0 1.48 1.04", "144 In3 144 1.4 0.69 0.57", "145 In4 145 0.6 2.36 1.70", "146 In3 146 0.7 0.44 0.42", "147 In3 147 1.1 1.01 1.01", "148 In4 148 1.4 1.13 1.13", "149 In4 149 0.5 2.19 2.19", "150 In4 150 0.4 1.31 1.27", "151 In4 132 1.6 0.44 1.29", "152 In4 89 2.8 0.39 1.46", "153 In4 153 1.3 1.38 1.38", "154 In3 154 0.6 2.21 2.20", "155 In3 155 0.9 1.46 0.47", "156 In4 156 1.3 1.15 1.15", "157 In4 157 0.7 2.76 2.76", "158 In4 158 0.9 1.19 1.19", "159 In3 159 1.2 0.83 0.75", "160 In3 160 1.6 1.00 0.88", "161 In4 145 1.8 1.82 none", "162 In4 132 3.0 0.44 none", "163 In3 163 0.7 0.50 0.48", "164 In4 164 0.4 1.79 1.79", "165 In4 165 0.6 0.62 0.42", "166 In4 166 0.7 1.20 0.32", "167 In4 167 1.4 0.40 0.35", "168 In4 168 1.1 1.71 1.68", "169 In4 169 0.6 1.44 1.44", "170 In3 170 1.7 0.84 0.84", "171 In4 171 1.4 0.42 0.42", "172 In4 167 2.3 0.40 1.08", "173 In3 173 0.5 1.28 0.27", "174 In4 174 0.7 0.93 0.58", "175 In4 175 0.5 2.07 1.83", "176 In4 176 0.7 0.95 0.77", "177 In4 177 0.5 1.31 1.31", "178 In4 159 1.9 0.83 0.75", "179 In4 179 1.5 1.31 1.31"], "after_a_plain_relaxation": {"mean_eV": 1.25, "standard_deviation_eV": 0.61, "mean_by_metals_eV": {"In3": "1.13 at 31 sites", "In4": "1.29 at 76 sites"}}}, "cell's_gap_eV": {"r²SCAN": 0.92, "HSE06": 1.88, "DD-PBE0": 2.5, "HISS": 2.83, "HSE06, relaxed": 1.95}, "lowest_at_charge_+2": [{"site": "O 104 (In3)", "its_metals_in_the_perfect_film_(and_how_many_O_each_has)": "In at 2.06 Å (5 O), In at 2.10 Å (6 O), In at 2.12 Å (6 O)", "film's_change": {"furthest_move": "O by 1.75 Å", "move_over_0.5_Å": "12 O and 7 In", "bonds_broken": "10 In–O", "bonds_made": "11 In–O"}, "atoms_within_3.5_Å_xyz": "In 0.69 -1.40 1.64; O 1.27 0.17 -2.06; O -2.01 1.08 0.98; O 1.74 -1.99 0.04; In 1.85 1.92 -1.15; In -2.74 0.68 -0.93; O -0.80 -2.81 0.80; O 1.82 2.36 0.92; O -0.39 -0.44 3.09; O -1.10 -2.04 -2.24; O 0.01 2.88 -1.66; O 2.41 -0.27 2.37; In 0.26 -3.23 -1.08; In -0.04 -0.66 -3.39; In 2.90 -1.13 -1.55", "formation_energy_eV": {"r²SCAN": 1.06, "HSE06": 1.15, "DD-PBE0": 1.71, "HISS": 2.29, "HSE06, relaxed": 1.2}, "notes": ["The site and the change that are given are counted from the first film, by which this form spans the cell. It lies nearer to a film that has itself relaxed, in which it's the vacancy of an O on In4, 8.1 Å from that site, and moves 8 atoms by over 0.5 Å. It was kept after the search had ended, so no hop from it or neutral form about it was tried, and the barrier and D take the search's way across, which wasn't sought in its own film.", "In r²SCAN at the search's settings it lies 0.14 eV (13% of the long-range barrier) under the lowest site that the search kept. Relaxed again in a cell four times as large, where its form may change, it falls by 0.12 eV (10%) against plain vacancies, which isn't included.", "Its own film has gained 0.10 eV in the search's r²SCAN, and at the higher cutoffs 0.08 eV in r²SCAN, 0.30 eV in HSE06, 0.28 eV in DD-PBE0 and 0.48 eV in HISS. Each method had its own gain added back, with HSE06's for relaxed HSE06. For D that gain is a free energy, with both films' vibrations, and is never under zero. The search's own sites lack those corrections, so their shares of the time don't quite compare, and for D at the edge the neutral form has the vibrations of the lowest of them."]}, {"site": "O 104 (In3)", "its_metals_in_the_perfect_film_(and_how_many_O_each_has)": "In at 2.06 Å (5 O), In at 2.10 Å (6 O), In at 2.12 Å (6 O)", "film's_change": {"furthest_move": "O by 1.16 Å", "move_over_0.5_Å": "7 O and 3 In", "bonds_broken": "3 In–O", "bonds_made": "4 In–O"}, "atoms_within_3.5_Å_xyz": "O 1.21 0.06 -2.01; In 1.48 1.71 -0.85; In 0.82 -1.53 1.76; O -1.89 1.21 1.04; In -2.26 0.77 -0.94; O 1.84 -2.03 0.09; O -0.52 2.43 -1.44; O 1.63 2.15 1.32; O -0.39 -0.40 2.95; O -0.73 -2.87 0.81; O -1.01 -2.08 -2.25; In 0.32 -3.26 -1.07; In 2.91 -1.16 -1.51", "formation_energy_eV": {"r²SCAN": 1.21, "HSE06": 1.21, "DD-PBE0": 1.78, "HISS": 2.24, "HSE06, relaxed": 1.25}, "notes": ["Here or in a minimum beside it the film itself has relaxed for good, for which 0.08 eV, from the search, was added to every method's energy."]}, {"site": "O 132 (In4)", "its_metals_in_the_perfect_film_(and_how_many_O_each_has)": "In at 2.06 Å (5 O), In at 2.14 Å (6 O), In at 2.16 Å (6 O), In at 2.35 Å (6 O)", "film's_change": {"furthest_move": "O by 1.45 Å", "move_over_0.5_Å": "2 O", "bonds_broken": "2 In–O", "bonds_made": "3 In–O"}, "atoms_within_3.5_Å_xyz": "In -0.35 -0.39 1.70; O 0.01 1.64 0.87; O -2.10 -0.62 0.34; In 1.21 1.79 -0.86; In 0.50 -2.00 -1.12; O 1.65 -0.21 -1.72; O 0.35 -2.21 0.97; O -0.55 1.68 -2.01; In -2.25 1.12 -0.96; O 2.90 1.31 0.66; O -0.61 -1.62 -2.76; O 1.10 0.42 3.08", "formation_energy_eV": {"r²SCAN": 1.22, "HSE06": 1.26, "DD-PBE0": 1.82, "HISS": 2.32, "HSE06, relaxed": 1.31}}, {"site": "O 132 (In4)", "its_metals_in_the_perfect_film_(and_how_many_O_each_has)": "In at 2.06 Å (5 O), In at 2.14 Å (6 O), In at 2.16 Å (6 O), In at 2.35 Å (6 O)", "film's_change": {"furthest_move": "O by 1.49 Å", "move_over_0.5_Å": "3 O", "bonds_broken": "4 In–O", "bonds_made": "4 In–O"}, "atoms_within_3.5_Å_xyz": "In -0.31 -0.37 1.68; O 0.11 1.65 0.85; O -2.03 -0.59 0.30; In 0.50 -1.96 -1.12; O 1.61 -0.09 -1.65; O 0.35 -2.22 0.97; In 1.10 1.99 -0.96; In -2.30 1.13 -0.99; O -0.63 1.74 -2.04; O -0.60 -1.58 -2.76; O 1.11 0.43 3.08", "formation_energy_eV": {"r²SCAN": 1.24, "HSE06": 1.26, "DD-PBE0": 1.82, "HISS": 2.28}, "notes": ["Converging it again in HSE06 moved an atom by 0.8 Å, to another structure, so that has no value."]}, {"site": "O 104 (In3)", "its_metals_in_the_perfect_film_(and_how_many_O_each_has)": "In at 2.06 Å (5 O), In at 2.10 Å (6 O), In at 2.12 Å (6 O)", "film's_change": {"furthest_move": "O by 1.20 Å", "move_over_0.5_Å": "3 O and 4 In", "bonds_broken": "4 In–O", "bonds_made": "5 In–O"}, "atoms_within_3.5_Å_xyz": "In 0.74 -1.51 1.66; In 1.49 1.72 -0.85; O -1.93 1.13 1.09; O 1.30 0.14 -2.12; In -2.28 0.76 -0.93; O 1.79 -2.01 0.02; O -0.57 2.36 -1.40; O 1.73 2.20 1.17; O -0.76 -2.86 0.80; O -0.36 -0.55 3.08; O -1.04 -2.04 -2.20; O 2.45 -0.39 2.37; In 0.31 -3.26 -1.09", "formation_energy_eV": {"r²SCAN": 1.42, "HSE06": 1.27, "DD-PBE0": 1.85, "HISS": 2.15, "HSE06, relaxed": 1.32}, "notes": ["The fit picked this site."]}], "lowest_at_charge_0,_from_240_starts": [{"site": "O 85 (In4)", "trapped_electrons": {"of_the_highest_filled_level": "In with 4 O has 26% (and gains 0.78 e), In with 5 O has 8% (and gains 0.23 e)", "closest_of_those_metals": "In–In at 3.09 Å, against 3.63 in the perfect film"}, "film's_change": {"furthest_move": "In by 0.45 Å"}, "atoms_within_3.5_Å_xyz": "In 0.35 -0.94 -1.23; In -1.33 -0.81 1.36; In 1.32 1.46 1.01; O 0.16 0.36 2.36; O -1.03 0.52 -2.36; O -2.60 0.47 0.23; O -0.19 2.71 0.16; In -1.70 1.94 -0.99; O 2.49 -1.63 -0.76; O 2.58 2.01 -0.60; O 1.49 -0.20 -2.99; O 2.78 0.16 1.94; O -0.06 -2.94 -1.87", "formation_energy_eV": {"r²SCAN": 2.64, "HSE06": 2.42, "DD-PBE0": 2.43, "HISS": 2.87, "HSE06, relaxed": 2.41}, "notes": ["Here, in r²SCAN, the highest filled level lies over the conduction edge or within 0.3 eV of it, so in a larger cell the band may take its electrons."]}, {"site": "O 85 (In4)", "trapped_electrons": {"of_the_highest_filled_level": "In with 4 O has 25% (and gains 0.74 e), In with 5 O has 9% (and gains 0.25 e)", "closest_of_those_metals": "In–In at 3.09 Å, against 3.63 in the perfect film"}, "film's_change": {"furthest_move": "O by 0.48 Å", "bonds_broken": "1 In–O", "bonds_made": "1 In–O"}, "atoms_within_3.5_Å_xyz": "In 0.34 -0.99 -1.27; In -1.33 -0.80 1.33; In 1.35 1.50 1.00; O 0.16 0.40 2.33; O -0.99 0.53 -2.36; O -2.61 0.49 0.21; In -1.66 1.96 -0.98; O -0.20 2.76 0.20; O 2.25 1.74 -0.86; O 2.46 -1.63 -0.77; O 2.77 0.16 1.93; O 1.47 -0.37 -3.14; O -0.40 -2.28 2.62", "formation_energy_eV": {"r²SCAN": 2.64, "HSE06": 2.47, "DD-PBE0": 2.48, "HISS": 2.98, "HSE06, relaxed": 2.41}, "notes": ["Here, in r²SCAN, the highest filled level lies over the conduction edge or within 0.3 eV of it, so in a larger cell the band may take its electrons."]}, {"site": "O 127 (In3)", "trapped_electrons": {"of_the_highest_filled_level": "In with 3 O has 22% (and gains 0.66 e), In with 4 O has 15% (and gains 0.46 e)", "closest_of_those_metals": "In–In at 2.88 Å, against 3.28 in the perfect film"}, "film's_change": {"furthest_move": "O by 0.62 Å", "move_over_0.5_Å": "1 O", "bonds_broken": "2 In–O", "bonds_made": "2 In–O"}, "atoms_within_3.5_Å_xyz": "In 0.14 1.65 0.61; In -1.83 -0.46 0.69; In 2.52 -0.36 -0.20; O -0.71 -1.85 1.94; O 2.25 1.56 0.55; O 2.07 0.34 -2.14; O 1.81 -2.37 -0.46; O 0.13 2.81 -1.18; O 2.38 -1.12 1.95; O -1.59 -2.98 -0.41; O -2.70 1.54 1.48; In 0.16 -3.46 0.51", "formation_energy_eV": {"r²SCAN": 2.77, "HSE06": 2.55, "DD-PBE0": 2.56, "HISS": 2.92, "HSE06, relaxed": 2.51}, "notes": ["Converging it again in HSE06 moved an atom by 0.6 Å, to another structure, whose energy is the one given."]}, {"site": "O 155 (In3)", "trapped_electrons": {"of_the_highest_filled_level": "In with 3 O has 36% (and gains 0.92 e)"}, "film's_change": {"furthest_move": "In by 0.72 Å", "move_over_0.5_Å": "3 In and 3 O", "bonds_broken": "1 In–O", "bonds_made": "3 In–O"}, "atoms_within_3.5_Å_xyz": "In -1.32 -1.10 -0.05; O -1.79 0.93 -1.24; In 0.42 1.59 -1.77; In 0.72 -0.29 2.75; O 1.07 -0.09 -2.77; O 2.14 2.13 -0.36; O 2.92 -1.07 -0.02; O 2.11 1.07 2.32; O 1.05 -2.24 2.38; O -1.23 0.23 3.20", "formation_energy_eV": {"r²SCAN": 2.86, "HSE06": 2.64, "DD-PBE0": 2.66, "HISS": 3.09, "HSE06, relaxed": 2.64}, "notes": ["Here, in r²SCAN, the highest filled level lies over the conduction edge or within 0.3 eV of it, so in a larger cell the band may take its electrons."]}], "level_(+2/0)_from_the_conduction_edge_eV": {"r²SCAN": 0.79, "HSE06": 0.63, "DD-PBE0": 0.36, "HISS": 0.36, "HSE06, relaxed": 0.61}, "methods_agree_on_its_sign": true, "notes": ["In the search, the defect was undone at 52 minima of charge +2, and gains of up to 0.33 eV were added back at 40 of all 482.", "Of the minima that the fit picked, 3 were converged and kept."], "run_times": ["rough r²SCAN relaxations of a search, in our DFT code, 125 runs (179 atoms): 161 to 1,749 s each on 4 vCPUs (AMD EPYC, Intel Xeon).", "relaxations with a learned potential, and not DFT, 2 runs (179 atoms): 65 to 92 s each on one shared H100.", "anneals by molecular dynamics, and relaxations with a learned potential, and not DFT, 2 runs (179 atoms): 268 to 343 s each on one shared H100.", "r²SCAN single points at the search's sites, with the search for lower states, in our DFT code, 7 runs (179 atoms): 1,811 to 6,042 s each on 8 vCPUs (AMD EPYC, Intel Xeon).", "r²SCAN single points at the search's sites, with the search for lower states, in our DFT code (179 atoms): 14 s on one H100.", "r²SCAN relaxation and single point, in our DFT code, 15 runs (179 to 180 atoms): 237 to 454 s each on 8 vCPUs (AMD EPYC, Intel Xeon).", "single points in HSE06, DD-PBE0, HISS, with the search for lower states, in our DFT code, 26 runs (179 to 180 atoms): 39 to 69 s each on one H100.", "HSE06 relaxation and single point, in our DFT code, 14 runs (179 atoms): 21 to 33 s each on one H100.", "r²SCAN relaxation and single point, in our DFT code (180 atoms): 14 s on one H200.", "single points in HSE06, DD-PBE0, HISS, with the search for lower states, in our DFT code (180 atoms): 45 s on one H200.", "HSE06 relaxation and single point, in our DFT code (180 atoms): 21 s on one H200.", "rough r²SCAN relaxations of a search, in our DFT code (180 atoms): 38 s on 8 vCPUs (AMD EPYC).", "single points in r²SCAN, HSE06, DD-PBE0, HISS, with the search for lower states, in our DFT code (180 atoms): 143 s on one H200.", "single points in HSE06, with the search for lower states, in our DFT code (180 atoms): 47 s on one H200.", "the whole cell's rough r²SCAN force constants, by finite differences, in our DFT code, 23 runs (179 to 180 atoms): 140 to 200 s each on one H100.", "r²SCAN saddle search and single point, in our DFT code, 11 runs (179 atoms): 267 to 761 s each on 8 vCPUs (AMD EPYC, Intel Xeon).", "HSE06 saddle search and single point, in our DFT code, 11 runs (179 atoms): 31 to 69 s each on one H100.", "the molecule O₂ in each method, in our DFT code (2 atoms): 53 s on one H200."]}